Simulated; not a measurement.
{"formula": "Li2ZnGe", "space_group": "F-43m", "property": "the band gap in LAK, TASK, mTASK or HLE17, semilocal stand-ins for a hybrid", "method": {"name": "a meta-GGA made for gaps, starting from the crystal as relaxed in r²SCAN", "program": "VASP 6.6.1", "settings": {"functional": "TASK"}, "run_in": "TASK", "in_general": "Each meta-GGA is self-consistent on the ground state's structure and magnetic order, without spin–orbit coupling. In our tests against measured gaps, mean errors for s–p semiconductors and wide-gap insulators were: TASK +0.1 and −0.5 eV, mTASK +0.4 and +0.5, LAK −0.2 and −2.4, HLE17 −0.3 and −1.7, and r²SCAN −0.6 and −2.5. All were low for oxides with empty d shells, and TASK averaged −0.7 in oxides and fluorides. VASP gives the levels, and our own scripts find the band edges. Any check in GPAW calls Libxc through a wrapper of our own for LAK and HLE17, and makes some of its PAW files afresh."}, "structure": {"cell": {"a": 6.099}, "sites": [["Li", "4a", 0, 0, 0], ["Li", "4c", 0.25, 0.25, 0.25], ["Zn", "4b", 0.5, 0.5, 0.5], ["Ge", "4d", 0.75, 0.75, 0.75]], "relaxed_in": "r²SCAN", "starting_structure": "a measured one from the Crystallography Open Database"}, "values": {"band_gap_in_TASK_in_eV": 0.88, "excess_of_the_least_direct_gap_over_the_band_gap_in_TASK_in_eV": 0.74}, "notes_on_the_results": {"notes": ["Band gap in TASK, by VASP, on the structure that r²SCAN gave: 0.88 eV, indirect, from Γ to X. The least direct gap is 1.62 eV, at Γ.", "Band gap in r²SCAN itself, by our DFT code in the ground state: 0.29 eV, indirect, from Γ to X."]}, "run_times": {"this_calculation": ["VASP, TASK ground state and band-edge search (4 atoms, 7×7×7 k-mesh): 38 s on 16 vCPUs (AMD EPYC)."]}}